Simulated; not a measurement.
{"formula": "FeSc2SnO6", "space_group": "P1", "property": "band gap", "method": {"name": "HSE06, without phonons or spin–orbit coupling, but for the values that name the coupling", "program": "dft", "known_error": "In our tests on 44 magnetic insulators of 3d metals, HSE06 missed the measured gap, mostly an edge of absorption, by 0.7 eV on average, and was usually too wide."}, "notes": ["Those differ slightly, which adds to the error of any difference between the runs, and can by itself fail a check.", "Whether the gap is direct is judged in the zone of the magnetic cell, which is twice as large as the crystal's primitive cell and folds its bands.", "Excitations within a partly filled d shell can absorb light far below this gap.", "That is with the moments along c, and is only an estimate, since a magnet's band edges may be other states in the two methods.", "The remaining notes are on the crystal's structure and ground state.", "r²SCAN+U can choose the wrong magnetic order, or give one to a crystal that really has none."], "caution": "The crystal's structure or ground state is in some doubt; see the notes after the results.", "structure": {"cell": {"a": 5.304, "b": 5.328, "c": 5.647, "alpha": 117.23, "beta": 90.97, "gamma": 119.58}, "sites": [["Fe", "1a", 0, 0, 0], ["Sc", "1a", 0.2157, 0.4295, 0.6376], ["Sc", "1a", 0.7182, 0.4359, 0.1409], ["Sn", "1a", 0.5092, 0.0151, 0.5178], ["O", "1a", 0.1214, 0.5377, 0.3304], ["O", "1a", 0.322, 0.2213, 0.817], ["O", "1a", 0.4091, 0.2099, 0.3197], ["O", "1a", 0.6083, 0.9163, 0.8233], ["O", "1a", 0.8006, 0.9155, 0.331], ["O", "1a", 0.9067, 0.5001, 0.8161]], "relaxed_in": "r²SCAN+U (U = 2.5 eV on Fe)", "starting_structure": "a calculated one from the Alexandria database"}, "values": {"band_gap_eV": 2.67, "gap_type": "direct", "least_direct_gap_eV": 2.67, "band_gap_with_spin_orbit_eV": 2.67, "sizes_of_the_largest_moments_within_atomic_spheres_μB": {"Fe": 3.43}}, "ground_state": {"method": "r²SCAN+U", "program": "dft", "energy_above_hull_meV_per_atom": 44, "band_gap_eV": 2.19, "band_gap_with_spin_orbit_eV": 2.19, "magnetic_order": "antiferromagnetic"}, "notes_on_the_results": {"notes": ["Spin–orbit coupling doesn't change the gap in r²SCAN+U on this structure, and so is taken not to change HSE06's.", "The remaining notes are on the crystal's structure and ground state.", "The lowest calculated mixture of competing phases rests on the fitted energy of Fe, with which that metal's compounds are usually off by 0.1 eV for each of its atoms, and seldom by over 0.3. Alloys and other metal-rich compounds of Fe are left out in r²SCAN+U, and one of them might lower the mixture."]}, "run_times": {"this_property": ["HSE06 single point with band energies (20 atoms, 32 k-points, bands at 4 k-points, spin-polarised): 2.3 min on 16 vCPUs (AMD EPYC).", "PBEsol+U single point, 2 runs (20 atoms, 12 k-points, spin-polarised): 14 to 21 s each on 4 vCPUs (AMD EPYC).", "PBEsol+U search for the lowest filling of the orbitals (20 atoms, 12 k-points, spin-polarised, light settings): 35 s on 4 vCPUs (AMD EPYC).", "HSE06 single point with band energies (20 atoms, 32 k-points, bands at 4 k-points, spin-polarised): 16 min on 16 vCPUs (AMD EPYC).", "Together these used 5.0 vCPU-hours."]}}